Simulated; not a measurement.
{"formula": "Sb2SeS2", "space_group": "C2/m", "property": "Seebeck coefficient against doping and temperature", "of": {"carriers": "electrons"}, "method": {"name": "Boltzmann equation at a constant relaxation time, on r²SCAN's bands with spin–orbit coupling and without rVV10", "program": "The DFT code and BoltzTraP2 26.3.1", "known_error": "In our only tests with gaps over 1 eV in r²SCAN, on three oxides and TiCoSb, whose gaps reach 2.2 eV, it fell short of all 14 measured coefficients, typically by a third. Our checks add no k-points between the lines that a note describes, so a value can occasionally be off by several times what they show, above all where many bands cross near an edge, as in a supercell."}, "notes": ["Each mass is that of one parabolic band with as many electrons and the same conductivity or Seebeck coefficient. Those are of the electrons alone, and count the undoped crystal's own among them.", "The values without an axis are for grains of all orientations side by side. In so low a symmetry the axes are the conductivity's principal ones, which are found anew at each doping and temperature.", "While one sign of carrier conducts, the coefficient depends on how the relaxation time changes with energy, and not on its length. The second set of values has scattering in proportion to the density of states, which in doped crystals missed measurements by more, nearly always falling short, and sometimes had the wrong sign.", "The highest power factor is sought among the dopings of 10¹⁷ to 10²¹ per cm³ that give the coefficient the carriers' own sign, and leave the Fermi level within 0.5 eV of the gap.", "Doping only moves the Fermi level in the static crystal's bands, which is crude at 10²¹ per cm³. Phonon drag and polarons are left out, and whether the crystal can be so doped or so heated isn't calculated.", "The remaining notes are on the crystal's structure and ground state.", "Without spin–orbit coupling, a narrow gap in r²SCAN+rVV10 of a compound of Sb, Te, Hg or Tl can be too wide as well as too narrow."], "caution": "Some of these results are doubtful; see the notes after them.", "structure": {"cell": {"a": 14.634, "b": 3.837, "c": 9.518, "beta": 96.96}, "sites": [["Sb", "4i", 0.0069, 0, 0.2867], ["Sb", "4i", 0.2497, 0, 0.6925], ["Se", "4i", 0.358, 0, 0.4966], ["S", "4i", 0.1495, 0, 0.1654], ["S", "4i", 0.4315, 0, 0.1451]], "relaxed_in": "r²SCAN+rVV10", "starting_structure": "a calculated one from the Alexandria database"}, "values": {"net_doping_per_cm3": [1e+18, 1e+19, 1e+20, 1e+21], "seebeck_coefficient_microvolt_per_K": {"300 K": [-482, -291, -129, -18], "600 K": [-582, -385, -196, -42], "900 K": [-595, -432, -238, -71]}, "seebeck_coefficient_with_scattering_by_density_of_states_microvolt_per_K": {"300 K": [-389, -203, -81, 8], "600 K": [-509, -314, -140, 2], "900 K": [-550, -370, -181, -14]}, "seebeck_coefficient_by_axis_microvolt_per_K": {"best conducting": {"300 K": [-492, -303, -143, -23], "600 K": [-600, -403, -213, -50], "900 K": [-612, -449, -254, -80]}, "second": {"300 K": [-472, -281, -118, -10], "600 K": [-568, -371, -182, -26], "900 K": [-591, -417, -223, -51]}, "third": {"300 K": [-478, -286, -115, -11], "600 K": [-562, -364, -172, -37], "900 K": [-551, -409, -215, -67]}}, "conductivity_over_relaxation_time_1e18_per_ohm_m_s": {"300 K": [0.066, 0.65, 6.0, 37], "600 K": [0.057, 0.57, 5.4, 34], "900 K": [0.052, 0.48, 4.6, 30]}, "conductivity_over_relaxation_time_by_axis_1e18_per_ohm_m_s": {"best conducting": {"300 K": [0.082, 0.81, 8.1, 67], "600 K": [0.081, 0.8, 8.0, 62], "900 K": [0.079, 0.74, 7.3, 55]}, "second": {"300 K": [0.076, 0.74, 6.4, 31], "600 K": [0.06, 0.59, 5.4, 28], "900 K": [0.05, 0.47, 4.4, 24]}, "third": {"300 K": [0.04, 0.39, 3.5, 12], "600 K": [0.031, 0.31, 2.8, 12], "900 K": [0.026, 0.24, 2.2, 11]}}, "undoped_seebeck_coefficient_microvolt_per_K": {"600 K": -336, "900 K": -260}, "undoped_seebeck_coefficient_with_scattering_by_density_of_states_microvolt_per_K": {"600 K": -550, "900 K": -432}, "undoped_seebeck_coefficient_by_axis_microvolt_per_K": {"best conducting": {"600 K": -351, "900 K": -274}, "second": {"600 K": -184, "900 K": -188}, "third": {"600 K": -576, "900 K": -352}}, "undoped_conductivity_over_relaxation_time_1e18_per_ohm_m_s": {"600 K": 0.00027, "900 K": 0.015}, "undoped_conductivity_over_relaxation_time_by_axis_1e18_per_ohm_m_s": {"best conducting": {"600 K": 0.00037, "900 K": 0.024}, "second": {"600 K": 0.00027, "900 K": 0.015}, "third": {"600 K": 0.00015, "900 K": 0.0082}}, "undoped_carriers_of_each_sign_per_cm3": {"600 K": 3100000000000000.0, "900 K": 2.2e+17}, "fermi_level_above_the_conduction_band_bottom_eV": {"300 K": [-0.07, -0.01, 0.08, 0.31], "600 K": [-0.21, -0.09, 0.04, 0.29], "900 K": [-0.38, -0.2, -0.01, 0.27]}, "conductivity_mass_in_electron_masses": {"300 K": [0.43, 0.44, 0.47, 0.77], "600 K": [0.49, 0.5, 0.52, 0.83], "900 K": [0.58, 0.58, 0.61, 0.93]}, "seebeck_mass_in_electron_masses": {"300 K": [0.91, 0.95, 1.1, 0.6], "600 K": [0.99, 1.0, 1.0, 0.71], "900 K": [0.96, 0.96, 0.95, 0.81]}, "highest_power_factor_over_relaxation_time_1e10_W_per_m_K2_s": {"300 K": 9.9, "600 K": 21, "900 K": 29}, "doping_at_that_power_factor_per_cm3": {"300 K": 1e+20, "600 K": 2e+20, "900 K": 2e+20}, "seebeck_coefficient_at_that_power_factor_microvolt_per_K": {"300 K": -131, "600 K": -163, "900 K": -174}, "gap_of_these_bands_eV": 1.07}, "ground_state": {"method": "r²SCAN+rVV10", "program": "dft", "energy_above_hull_meV_per_atom": 57, "magnetic_order": "none"}, "notes_on_the_results": {"notes": ["The undoped crystal's own electrons and holes change the coefficient by 10 μV/K or more up to 10¹⁸ per cm³ at 900 K, and the second set's often at heavier doping and lower temperature too. Those values hang on the gap, and on giving electrons and holes the same relaxation time. r²SCAN usually makes a gap too narrow. HSE06 gives these bands a gap of 1.36 eV.", "The bands have a gap of 1.07 eV, against a gap of 1.12 eV without spin–orbit coupling.", "Within 0.3 eV of their bottom, the conduction bands have minima at a point near k = (0.8, 0, −0.1) (2 valleys), at a point near k = (0.13, 0, 0.25) (2 valleys, 0.04 eV higher) and at the zone-boundary point k = (1, 0, 0) (one valley, 0.22 eV higher). Here k is in the reciprocal axes of the conventional cell. Valleys with a barrier of under 15 meV between them count as one. Where two bands cross, the interpolation can make the crossing look like a valley.", "The sums count the calculated bands' states within 1.2 eV of the band edges, with BoltzTraP2's limit on the Fermi function's argument (fd._FD_XMAX) set to 60. For the second set, our script finds the mean squared velocity at each energy in bins of 0.005 meV, on up to eight randomly shifted k-meshes.", "BoltzTraP2 interpolated the bands from 1,420 k-points that symmetry leaves distinct, and misses further points near the edges by about 1 meV. The crystal's lattice planes lie up to 9.4 Å apart, so each k-point near a band edge was put on a line of 12 across the zone, at right angles to those planes. As a check, the sums were repeated with lines of half as many, and with a Fourier series that is smoother from one line to the next, each time with other random shifts. That changes the given tables of Seebeck coefficients and conductivities by 1% or less, with a coefficient's size taken as at least 86 μV/K and at most 500.", "The undoped values hang on the gap, and the coefficient above all on the assumption that electrons and holes have the same relaxation time. At 600 K they hold only for a perfect crystal, since a real one's defects can outnumber so few carriers. At 300 K so few carriers cross the gap that they aren't given.", "The remaining notes are on the crystal's structure and ground state.", "The crystal's relaxation began in space group P-1 with 10 atoms in the primitive cell, and ended within 0.03 Å of the higher symmetry of space group C2/m.", "Started from a learned potential's guess instead, DFT relaxes the crystal into another form, with space group C2/m and 25.88 Å³ per atom, which is 13 meV per atom lower, and which the energy above the hull doesn't count."]}, "run_times": {"this_property": ["r²SCAN single point (10 atoms, 36 k-points): 8 s on 4 vCPUs (AMD EPYC).", "r²SCAN single point (10 atoms, 150 k-points): 12 s on 16 vCPUs (AMD EPYC).", "r²SCAN single point with band energies, 2 runs (10 atoms, 36 k-points): 9 s (bands at 155 k-points) and 9 s (bands at 74 k-points) on 16 vCPUs (AMD EPYC).", "r²SCAN single point with band energies, 2 runs (10 atoms, 36 k-points): 10 s (bands at 15 k-points) and 15 s (bands at 30 k-points) on 4 vCPUs (AMD EPYC).", "r²SCAN+SOC single point with band energies, 3 runs (10 atoms, 36 k-points): from 18 s (bands at 76 k-points) to 2.6 min (bands at 273 k-points) on 16 vCPUs, summing to 3.5 min.", "r²SCAN+SOC single point with band energies, 4 runs (10 atoms, 36 k-points, bands at 211 k-points): 1.7 to 2.3 min each on 16 vCPUs (Intel Xeon), summing to 7.7 min.", "BoltzTraP2, band interpolation and Boltzmann transport, 3 runs (10 atoms, 9 bands): from 24 s (1,420 irreducible k-points) to 35 s (1,018 irreducible k-points) on 4 vCPUs (AMD EPYC), summing to 90 s.", "BoltzTraP2, band interpolation and search for valleys (10 atoms, 9 bands, 582 irreducible k-points): 4 s on 4 vCPUs (Intel Xeon).", "Together these used 3.3 vCPU-hours."]}}